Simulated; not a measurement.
{"property": "adsorption energy", "adsorbate": "NbCl5", "adsorbate_name": "niobium pentachloride", "adsorbate_formula": "Cl5Nb", "surface": "amorphous SiO₂ with 4.1 OH per nm²", "series": ["Adsorption of the compounds MCl5 on amorphous SiO₂ with 4.1 OH per nm², changing the central atom M", "Adsorption of NbCl5 on hydroxylated amorphous oxides, changing the oxide", "Adsorption of NbCl5 on hydroxylated SiO₂, changing its form and face", "Adsorption of NbCl5 on the metals, nitrides and oxides that meet in selective deposition, changing the surface"], "definition": "The energy of the slab with one adsorbate, less those of the relaxed clean slab and the free adsorbate, so that a negative one means binding. It has no zero-point, thermal or spin–orbit term.", "method": "Plane-wave PAW DFT, with a dipole correction and Gaussian smearing of 0.01 eV, extrapolated to none. r²SCAN+rVV10 relaxed the slabs at a cutoff of 570 eV with the Γ point. rev-vdW-DF2, RPBE-D3, HSE06-D3 and ωB97M-V are self-consistent single points on those structures, at 510 eV (570 for ωB97M-V). D3 is the dftd3 library's, with zero damping for RPBE and Becke–Johnson damping for HSE06. The free adsorbate is in a box, at Γ. The DFT code's cutoffs are the middle of a smooth edge, and its single points have its search for lower electronic states. The slab's runs have no spin, and that with the adsorbate was tested for a magnetic state.", "slab": "The slab was cut from a glass that the learned potential PET-MAD-S 1.6 quenched from the melt, and that r²SCAN+rVV10 relaxed to zero stress. Its lower part is held, and the cut bonds there are capped with H or OH. That potential chose which silanols to condense, and annealed the top, and r²SCAN+rVV10 then chose among several forms. Its cell has 60 O, 29 Si and 12 H, and one adsorbate on one side, which is 0.69 per nm².", "search": "The learned potential PET-MAD with D3 and another learned potential proposed poses from 208 starts and 48 further moves. DFT took a few steps in 10 trials, and went on to relax 3. The search was for the whole molecule, and didn't look for its reactions, whose products may lie much lower. Starts were put in contact, so a barrier may lie between the gas and a structure here.", "known_errors": "Against 14 measured energies of small molecules on hydroxylated silica, r²SCAN+rVV10 failed our check. It missed them by 0.51 eV on average (95% of their mean), mostly binding too strongly, and changes between like cases by 0.30 eV (326%). The other methods' errors in the energies were 83% in rev-vdW-DF2, 78% in RPBE-D3, 101% in HSE06-D3 and 93% in ωB97M-V. All but one of those cases set a powder against the best site of a small patch of glass, which has deep hollows and strained Si. They leave out additions across a Si–O bond, by a rule made after the first results. On quartz, the one crystal, r²SCAN+rVV10's error was 5%. None of those adsorbates had Cl or Nb. In 76 adsorptions of molecules on silicon and, less often, its oxide and nitride, mostly weak ones, the mean differences from our values corrected to CCSD(T) were 8% (0.05 eV) for r²SCAN+rVV10, 10% for rev-vdW-DF2, 12% for ωB97M-V, 15% for RPBE-D3 and 17% for HSE06-D3. In 70 random cases, two searches that were at least as thorough as this one differed by over 0.05 eV in five (by up to 1.2 eV, or about 50%), and in a sixth only one of them found a minimum with the molecule whole. So a lower structure is missed in a few per cent or more. In 25 cases, 1.3 to 2 times the area moved the energy by 0.02 eV on average (1%), and 0.19 at most. In 27 cases on nine crystalline faces, a slab half as thick again moved it by 0.01 eV on average (1%) and 0.08 at most, but on rutile TiO₂(110) the thickness moved it by up to 0.3 eV (12%). ", "notes": ["This is one patch of 1.5 nm² of one glass, whose sites differ from each other and from other patches'. It has strained small rings, and hollows about 5 Å deep.", "The energies here count from a higher, metastable form."], "adsorption_energy_eV": {"r²SCAN+rVV10": -1.14, "rev-vdW-DF2": -0.94, "RPBE-D3": -0.86, "HSE06-D3": -1.13, "ωB97M-V": -1.15}, "agreement": "The 5 functionals agree on the sign. They span 0.29 eV, or 25% of r²SCAN+rVV10's value.", "log10_of_the_desorption_rate_per_s": {"about": "Only an estimate, which takes the binding energy for the barrier. Its prefactor of 1e16 per second is assumed, and could be off by two or three powers of ten. Each 0.1 eV of error in the energy is about another, and r²SCAN+rVV10 mostly binds too strongly, so the true rate is probably higher, and may lie outside the range. A reaction may come first.", "150 °C": {"r²SCAN+rVV10": 2, "range_over_the_functionals": [2, 6]}, "300 °C": {"r²SCAN+rVV10": 6, "range_over_the_functionals": [6, 8]}}, "in_r²SCAN+rVV10": {"geometry": {"about": "A bond here is a distance within 0.4 Å of the sum of two covalent radii, or 0.3 Å with H.", "binding": "Its Nb is bonded to 1 O of the surface. It accepts 1 hydrogen bond.", "bonds_to_the_surface": {"adsorbate Nb (which had bonds to 5 Cl) to surface O (which had bonds to 1 H and 1 Si)": {"ang": [2.28], "bond_index_ICOBI": [0.28]}}, "hydrogen_bonds_ang": [{"surface O–H···Cl": 2.35}], "height_of_its_lowest_Cl_over_the_outermost_O_ang": 1.64, "its_most_changed_bonds_free_and_adsorbed_ang": {"Nb–Cl": [[2.273, 2.421], [2.272, 2.299], [2.272, 2.26], [2.324, 2.33]]}, "largest_move_in_the_slab_but_for_H_ang": {"O": 0.24}, "shortest_distance_to_its_periodic_images_ang": 7.57}, "parts_of_the_energy_eV": {"straining_the_slab": 0.2, "straining_the_adsorbate": 0.43, "joining_the_two_in_those_shapes": -1.77}, "rVV10's_term_within_the_whole_eV": -0.33, "bader_charges_e": {"net_on_the_adsorbate's_atoms": -0.05, "at_its_closest_bonds_before_and_after": {"adsorbate Nb (which had bonds to 5 Cl)": [2.41, 2.5], "surface O (which had bonds to 1 H and 1 Si)": [-1.49, -1.49]}}, "dipole_of_the_free_adsorbate_debye": 0.01, "shift_of_the_vacuum_level_on_adsorption_eV": 0.32, "vibrations": {"about": "Harmonic and unscaled. The slab is fixed but for atoms bonded to the adsorbate (unless 6.5 or more times as heavy as their partner), so some modes are partly the slab's. The zero-point change is with all of it fixed. The adsorbed list has only modes with over 12% of their kinetic energy on the adsorbate, so it may lack the Nb–O stretching against the surface, in which mostly the slab's lighter atom moves. Modes against the surface are rough, and those under 100 cm⁻¹ aren't listed.", "free_per_cm": [433, 431, 396, 392, 320, 182, 182, 176, 147, 147], "adsorbed_per_cm": [420, 389, 388, 354, 283, 188, 167, 165, 157, 145, 125], "change_of_zero_point_energy_on_adsorption_eV": 0.02}, "other_relaxed_structures": [{"binding": "Its Nb is bonded to 1 O of the surface. It accepts 3 hydrogen bonds.", "closest_bonds": ["adsorbate Nb (which had bonds to 5 Cl) to surface O (which had bonds to 1 H and 1 Si), 2.28 Å"], "energy_from_the_same_zero_eV": -1.1}, {"binding": "No atom of it is within bonding distance of the surface. It accepts 2 hydrogen bonds.", "energy_from_the_same_zero_eV": -0.82}], "structure": {"about": "In Å, from the slab's nearest atom, with z along the outward normal.", "cell_ang": [[12.048, 0.0, 0.0], [-0.184, 12.041, 0.0], [0.0, 0.0, 32.0]], "adsorbate": ["Nb 0.18 -0.37 2.24", "Cl 2.49 0.17 1.75", "Cl 0.48 -0.65 4.47", "Cl -2.07 -0.85 2.12", "Cl 0.70 -2.56 1.64", "Cl -0.23 1.91 2.32"], "nearest_atoms_of_the_slab": ["O 0.00 0.00 0.00", "H 3.56 -1.45 0.42", "H 1.99 2.06 -0.18", "H 0.33 0.94 -0.22", "O 1.44 -1.83 -1.36", "O 1.13 2.16 -0.65", "O 3.87 -2.04 -0.29", "H 4.54 2.37 0.37", "O -1.10 -2.07 -1.19", "O 3.84 2.53 -0.27", "Si 0.07 -0.98 -1.32", "O 0.00 -4.59 -1.24", "H 0.89 -4.44 -1.55"]}}, "orbital_levels_from_the_vacuum_eV": {"about": "A thin slab's edges differ from a thick crystal's, and may be those of either face. An empty level within 1.2 eV of the vacuum is left out.", "r²SCAN+rVV10": {"clean_slab_over_the_whole_zone": {"highest_filled": -8.15, "lowest_empty": -1.94}, "free_adsorbate": {"highest_filled": -8.13, "lowest_empty": -4.95}, "with_the_adsorbate_on_the_mesh": {"highest_filled": -7.86, "lowest_empty": -4.89, "shares_of_those_on_the_adsorbate": [0.97, 0.98]}}, "HSE06": {"clean_slab_over_the_whole_zone": {"highest_filled": -9.09, "lowest_empty": -1.75}, "free_adsorbate": {"highest_filled": -8.76, "lowest_empty": -4.71}, "with_the_adsorbate_on_the_mesh": {"highest_filled": -8.47, "lowest_empty": -4.64, "shares_of_those_on_the_adsorbate": [0.97, 0.98]}}}, "runs_below": "They are those on the slab with its adsorbate, and any that ran out of memory. The references' had like inputs, and are left out with their warnings. The first steps were stopped after six on purpose, which the DFT code can call a failure.", "run_times": ["relaxations with a learned potential, and not DFT (107 atoms): 37 s on one shared H100.", "search for poses with the learned potential PET-MAD-S 1.6.0 and D3 (107 atoms): 858 s on 16 vCPUs (Intel Xeon).", "r²SCAN+rVV10 first steps from several poses in the DFT code, 3 runs (107 atoms): 120 to 228 s each on 8 vCPUs (AMD EPYC).", "r²SCAN+rVV10 relaxation, 3 runs (107 atoms): 74 to 200 s each on 8 vCPUs (AMD EPYC, Intel Xeon).", "r²SCAN+rVV10 forces at displaced structures, for vibrations, in the DFT code (107 atoms): 880 s on 8 vCPUs (AMD EPYC).", "r²SCAN+rVV10 single point, 3 runs (107 atoms): 203 to 296 s each on 8 vCPUs (AMD EPYC, Intel Xeon).", "rev-vdW-DF2 and RPBE single points (107 atoms): 26 s on 8 vCPUs (AMD EPYC).", "HSE06 single point (107 atoms): 13 s on one H200.", "ωB97M-V single point (107 atoms): 24 s on one H200."]}